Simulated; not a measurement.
{"material": "amorphous SiO₂/largely crystalline HfO₂ with an oxide layer of 75% Rb and 25% Mg", "family": "dipole layers between amorphous silica and largely crystalline hafnia", "design": {"dopant": "Rb", "codopant": "Mg", "share": 25}, "added_cations_1e14_per_cm2": {"Mg": 1.81, "Rb": 5.44}, "method": "Learned potentials made this structure. NEP89 quenched the two films, and PET-MAD relaxed them, and then, with every mass set to 25 u, melted the middle of the stack at 5000 K, held it at 3200 K for 4.5 ps, cooled it to 1400 K in 9 ps and then to 100 K, and relaxed it. r²SCAN at 500 eV (PAW, Γ point, dipole correction) then relaxed it for up to 12 steps, towards 0.12 eV/Å. Atoms tagged 0 stayed where the potentials put them, and those tagged 2 moved as one body. The undoped stacks' and crystalline oxides' values were calculated beforehand in the DFT code, with the same PAW files. A threshold shift is the vacuum step of a blank, which is the same stack with a layer of HfO₂, less this stack's.", "check_against_measurements": "This method missed its check: for six elements, differences between mean shifts were 0.32 V off, where 0.25 was allowed and predicting no change gives 0.44. That supports a large change's direction, and not its size. The other quantities are unchecked. No measured shift was compared for Rb.", "limits": "There is no silicon channel, gate metal or fixed charge, and the layer was put at the interface by hand. The potentials have no explicit long-range electrostatics. PET-MAD's energies favour large dipoles more than r²SCAN's do, so it probably exaggerates differences between layers. The slab's free faces can set its gap. The melt's height is fixed by an assumed volume for each oxide, which the added thickness mostly repeats.", "note": "This is one small glass. Its step scatters from glass to glass by 0.6 to 1.2 V, depending on the layer, so only the mean of many is a prediction. A state's shares are as the DFT code divides it among the atoms, and another division would give other shares.", "zero_of_the_shifts": "The blank only adds HfO₂ to HfO₂, which should shift nothing, yet its vacuum step lies 0.26 ± 0.05 V from that of the stack with no layer, for an unknown cause. So the zero of these shifts is unsure by about that much, and those from the blank were mostly more negative than the measured ones.", "threshold_shift_of_all_cells_V": {"mean": -1.719, "standard_error": 0.12, "cells": 122, "mean_from_the_stack_with_no_layer": -1.463}, "r2SCAN": {"vacuum_step_hafnia_less_silica_eV": -0.065, "slab_gap_eV": 3.471, "highest_filled_state_shares": {"O": 0.94, "Si": 0.0, "Hf": 0.04, "Rb": 0.02, "Mg": 0.0}, "lowest_empty_state_shares": {"O": 0.63, "Si": 0.19, "Hf": 0.09, "Rb": 0.05, "Mg": 0.03}, "threshold_shift_V": -1.553, "largest_force_left_eV_per_angstrom": 0.421, "dopants": {"Mg": {"effective_coordination_number": 3.83, "oxygen_bond_angstrom": 1.954, "share_of_its_oxygens_on_Si": 0.75, "share_of_its_oxygens_on_Hf": 0.38}, "Rb": {"effective_coordination_number": 6.7, "oxygen_bond_angstrom": 2.977, "share_of_its_oxygens_on_Si": 0.7, "share_of_its_oxygens_on_Hf": 0.36}}, "Si_O_Si_bridges": 44, "oxygens_on_one_Si": 8, "O_O_bonds": 0}, "structure_from_the_learned_potentials": {"cell_angstrom": [10.5, 10.5, 29.0], "elements": "O O O O Si O Si O O O O O Si O O Si Si Si O Si Si O O O Si O Si O O Si O O O Si O O O O O Si Si O O Si O O O O O Si Si O O O O O O Si Si O Si O O O Si Si O O Si O O Si O O Hf Hf O O O O O O O O O Hf Hf O Hf O Hf Hf Hf Hf O O Hf O Hf O O O O O O O O Hf Hf O Hf Hf Hf O O O Hf O O O O O O Hf O Hf O O O O O O Hf Hf O O O Hf O O O O Hf Hf Rb Mg O O Mg O O Rb Rb O Rb Rb Rb", "tags": "1011000011011110101110010000111011011111000100010111010000001110010100101121121211222112121112222122121112122222112222212112111112122121111222121111111111111", "positions_angstrom": [[4.86, 7.453, 10.403], [8.443, 6.073, 7.82], [5.955, 4.26, 9.955], [5.521, 10.256, 12.012], [9.724, 2.888, 8.302], [2.887, 0.908, 8.006], [4.263, 3.494, 6.974], [10.034, 6.24, 5.81], [1.143, 9.657, 9.719], [0.943, 1.194, 14.576], [4.219, 4.968, 6.307], [10.242, 6.696, 9.928], [2.642, 10.243, 9.202], [3.504, 6.279, 13.003], [3.48, 4.519, 10.947], [7.697, 0.242, 5.831], [4.503, 3.575, 10.072], [8.454, 5.959, 6.187], [7.795, 0.823, 11.482], [0.835, 6.94, 11.082], [2.689, 5.054, 12.373], [3.634, 6.554, 8.169], [2.22, 6.694, 6.004], [9.861, 1.899, 12.512], [1.938, 1.7, 6.92], [7.77, 4.581, 5.597], [6.352, 8.117, 6.091], [4.83, 7.526, 5.947], [8.04, 5.664, 10.337], [4.323, 0.858, 11.694], [7.993, 3.406, 11.542], [3.028, 2.708, 6.218], [8.935, 8.876, 9.072], [9.174, 5.722, 9.217], [8.655, 2.882, 7.114], [9.371, 2.04, 9.714], [2.379, 3.808, 13.279], [1.163, 5.58, 11.907], [3.209, 0.242, 10.645], [8.781, 2.038, 11.272], [7.491, 9.409, 8.474], [9.236, 10.458, 5.388], [0.541, 7.594, 7.905], [9.906, 1.021, 13.999], [6.641, 9.567, 5.359], [3.904, 3.24, 8.566], [10.012, 4.357, 8.936], [6.658, 9.762, 9.788], [6.643, 8.289, 7.674], [3.607, 7.539, 9.463], [7.049, 4.659, 11.103], [3.476, 8.984, 8.696], [7.672, 0.173, 7.465], [9.74, 9.964, 13.539], [0.144, 10.117, 7.673], [0.609, 8.67, 5.504], [5.844, 3.1, 6.803], [0.024, 8.908, 8.753], [0.727, 7.261, 6.305], [7.322, 1.73, 5.279], [9.284, 8.482, 12.97], [3.654, 1.122, 13.097], [2.241, 7.352, 10.393], [1.306, 0.767, 5.748], [0.179, 10.134, 6.042], [6.987, 9.948, 11.349], [0.671, 2.4, 7.72], [9.13, 7.36, 14.036], [3.73, 6.478, 6.571], [7.495, 7.1, 5.545], [4.787, 2.197, 10.895], [7.357, 3.101, 6.186], [8.026, 3.165, 18.98], [10.488, 3.614, 17.901], [7.4, 7.119, 23.293], [8.503, 1.926, 17.271], [0.121, 8.099, 11.981], [8.547, 1.869, 23.721], [10.26, 0.583, 17.371], [8.874, 3.62, 21.908], [8.409, 0.487, 19.107], [9.624, 8.71, 20.148], [3.297, 5.366, 23.718], [0.9, 3.616, 21.715], [0.861, 8.868, 23.673], [1.642, 0.545, 16.546], [10.371, 0.081, 19.338], [8.549, 8.867, 23.721], [6.182, 3.811, 19.608], [6.148, 3.621, 21.708], [4.029, 1.979, 18.006], [1.01, 3.665, 19.579], [0.569, 7.114, 19.573], [7.4, 3.619, 23.294], [3.303, 8.873, 23.717], [6.107, 8.87, 23.662], [4.739, 8.871, 22.187], [5.172, 3.732, 17.877], [9.991, 8.87, 22.198], [3.302, 1.87, 23.717], [10.056, 5.238, 20.136], [3.619, 3.619, 21.9], [9.422, 6.884, 18.337], [2.831, 3.309, 18.952], [4.671, 9.219, 20.063], [3.623, 7.12, 21.908], [3.219, 1.809, 16.118], [4.739, 1.871, 22.187], [7.403, 0.118, 23.294], [0.858, 1.871, 23.675], [9.99, 1.87, 22.2], [2.152, 3.618, 23.298], [6.317, 0.066, 19.234], [0.032, 1.909, 20.096], [8.872, 7.122, 21.902], [6.102, 5.37, 23.665], [2.152, 7.119, 23.298], [6.149, 7.118, 21.706], [0.902, 7.122, 21.714], [7.277, 5.611, 19.209], [3.622, 0.122, 21.901], [1.802, 5.688, 19.038], [8.231, 3.929, 16.514], [2.157, 0.119, 23.299], [3.896, 7.298, 17.964], [7.892, 7.395, 19.783], [4.799, 5.199, 20.103], [2.306, 0.728, 18.437], [6.703, 1.28, 17.397], [0.855, 5.374, 23.666], [1.421, 8.844, 19.084], [8.545, 5.372, 23.717], [4.736, 5.369, 22.189], [3.41, 9.099, 18.487], [6.106, 1.872, 23.661], [5.238, 1.879, 19.864], [8.84, 1.51, 15.098], [8.885, 4.803, 18.136], [6.956, 8.695, 18.836], [8.875, 0.119, 21.908], [0.901, 0.118, 21.718], [6.15, 0.118, 21.708], [3.658, 5.319, 18.211], [9.986, 5.372, 22.193], [5.537, 4.579, 15.168], [5.096, 6.587, 12.012], [6.41, 5.288, 12.405], [4.745, 10.498, 17.855], [2.659, 2.272, 14.286], [2.437, 9.334, 16.368], [7.851, 8.794, 12.095], [2.368, 9.146, 13.276], [5.831, 10.35, 15.225], [3.219, 4.971, 16.425], [9.209, 4.652, 13.963], [1.436, 6.733, 15.676], [1.467, 2.538, 10.794]]}, "structure_after_r2SCAN": {"cell_angstrom": [10.5, 10.5, 29.0], "elements": "O O O O Si O Si O O O O O Si O O Si Si Si O Si Si O O O Si O Si O O Si O O O Si O O O O O Si Si O O Si O O O O O Si Si O O O O O O Si Si O Si O O O Si Si O O Si O O Si O O Hf Hf O O O O O O O O O Hf Hf O Hf O Hf Hf Hf Hf O O Hf O Hf O O O O O O O O Hf Hf O Hf Hf Hf O O O Hf O O O O O O Hf O Hf O O O O O O Hf Hf O O O Hf O O O O Hf Hf Rb Mg O O Mg O O Rb Rb O Rb Rb Rb", "tags": "1011000011011110101110010000111011011111000100010111010000001110010100101121121211222112121112222122121112122222112222212112111112122121111222121111111111111", "positions_angstrom": [[4.798, 7.412, 10.497], [8.443, 6.073, 7.82], [5.974, 4.279, 9.874], [5.507, 10.208, 12.015], [9.724, 2.888, 8.302], [2.887, 0.908, 8.006], [4.263, 3.494, 6.974], [10.034, 6.24, 5.81], [1.16, 9.653, 9.716], [1.047, 1.002, 14.348], [4.219, 4.968, 6.307], [10.182, 6.763, 9.854], [2.668, 10.24, 9.206], [3.271, 6.158, 12.925], [3.538, 4.368, 10.988], [7.697, 0.242, 5.831], [4.567, 3.507, 10.043], [8.454, 5.959, 6.187], [7.765, 0.778, 11.421], [0.822, 6.835, 10.984], [2.536, 4.89, 12.284], [3.634, 6.554, 8.169], [2.22, 6.694, 6.004], [9.893, 1.816, 12.379], [1.938, 1.7, 6.92], [7.77, 4.581, 5.597], [6.352, 8.117, 6.091], [4.83, 7.526, 5.947], [8.055, 5.643, 10.366], [4.392, 0.892, 11.665], [7.987, 3.342, 11.469], [3.028, 2.708, 6.218], [8.933, 8.905, 9.071], [9.154, 5.71, 9.215], [8.655, 2.882, 7.114], [9.359, 1.991, 9.652], [2.034, 3.704, 13.17], [1.091, 5.365, 11.584], [3.247, 0.258, 10.631], [8.769, 1.97, 11.202], [7.491, 9.409, 8.474], [9.236, 10.458, 5.388], [0.541, 7.594, 7.905], [10.02, 0.869, 13.792], [6.641, 9.567, 5.359], [3.904, 3.24, 8.566], [10.012, 4.357, 8.936], [6.603, 9.751, 9.75], [6.643, 8.289, 7.674], [3.611, 7.524, 9.471], [7.045, 4.608, 11.068], [3.508, 8.98, 8.715], [7.672, 0.173, 7.465], [9.846, 9.842, 13.293], [0.144, 10.117, 7.673], [0.609, 8.67, 5.504], [5.844, 3.1, 6.803], [0.024, 8.908, 8.753], [0.727, 7.261, 6.305], [7.322, 1.73, 5.279], [9.265, 8.384, 12.872], [3.728, 1.375, 12.998], [2.209, 7.322, 10.326], [1.306, 0.767, 5.748], [0.179, 10.134, 6.042], [6.953, 9.902, 11.312], [0.671, 2.4, 7.72], [8.906, 7.362, 14.001], [3.73, 6.478, 6.571], [7.495, 7.1, 5.545], [4.992, 2.105, 10.747], [7.357, 3.101, 6.186], [8.087, 2.519, 18.538], [10.432, 2.781, 17.378], [7.501, 6.4, 22.758], [8.748, 1.255, 16.992], [0.134, 7.878, 12.01], [8.649, 1.15, 23.186], [10.401, -0.16, 16.905], [8.975, 2.901, 21.373], [8.619, -0.191, 18.664], [9.772, 8.01, 19.61], [3.399, 4.646, 23.183], [1.001, 2.897, 21.18], [0.962, 8.149, 23.138], [1.769, -0.068, 16.07], [10.661, -0.673, 18.86], [8.65, 8.148, 23.186], [6.238, 3.156, 19.1], [6.25, 2.902, 21.173], [4.066, 1.194, 17.694], [1.027, 2.953, 19.044], [0.66, 6.381, 19.024], [7.501, 2.9, 22.759], [3.405, 8.153, 23.182], [6.208, 8.151, 23.127], [4.841, 8.152, 21.652], [5.208, 2.947, 17.398], [10.092, 8.15, 21.664], [3.404, 1.15, 23.182], [10.201, 4.528, 19.605], [3.72, 2.9, 21.365], [9.464, 6.224, 17.855], [2.87, 2.636, 18.501], [4.698, 8.345, 19.558], [3.725, 6.4, 21.373], [3.315, 1.178, 15.857], [4.84, 1.152, 21.652], [7.504, -0.601, 22.759], [0.96, 1.151, 23.14], [10.092, 1.151, 21.665], [2.254, 2.898, 22.763], [6.555, -0.549, 18.73], [0.154, 1.188, 19.57], [8.973, 6.403, 21.368], [6.204, 4.651, 23.13], [2.254, 6.4, 22.763], [6.251, 6.398, 21.171], [1.003, 6.403, 21.179], [7.348, 4.957, 18.789], [3.724, -0.597, 21.366], [1.807, 4.983, 18.247], [8.18, 3.546, 16.067], [2.259, -0.6, 22.764], [3.998, 6.493, 17.243], [7.949, 6.751, 19.304], [4.816, 4.51, 19.526], [2.328, -0.028, 18.046], [6.918, 0.545, 16.969], [0.956, 4.654, 23.131], [1.61, 8.057, 18.559], [8.646, 4.653, 23.182], [4.838, 4.65, 21.654], [3.593, 8.286, 17.951], [6.208, 1.153, 23.126], [5.364, 1.171, 19.412], [8.92, 1.235, 14.878], [8.926, 4.185, 17.664], [7.06, 8.049, 18.291], [8.977, -0.6, 21.373], [1.003, -0.601, 21.183], [6.252, -0.601, 21.173], [3.717, 4.511, 17.563], [10.088, 4.653, 21.658], [5.958, 2.791, 14.69], [4.929, 6.31, 12.005], [6.353, 5.14, 12.382], [4.874, 9.78, 17.418], [2.71, 2.441, 14.441], [2.557, 8.731, 15.816], [7.861, 8.735, 11.973], [2.545, 9.11, 12.928], [6.773, 8.586, 15.303], [3.256, 3.933, 15.775], [9.256, 4.638, 13.776], [1.703, 6.185, 15.268], [1.469, 2.417, 10.76]]}, "run_times": ["melt and quench of 2 cells with the learned potential PET-MAD, 64 runs (157 atoms): 2,213 to 6,063 s each on 4 vCPUs (AMD EPYC, Intel Xeon).", "r²SCAN relaxation, 122 runs (157 atoms): 121 to 1,077 s each on 16 vCPUs (AMD EPYC, Intel Xeon).", "HSE06 single point, 4 runs (157 atoms): 434 to 821 s each on 16 vCPUs (AMD EPYC, Intel Xeon)."]}